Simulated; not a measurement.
{"formula": "V6GaSi", "space_group": "Amm2", "property": "electric field gradients and quadrupole couplings", "method": {"name": "r²SCAN", "program": "dft", "known_error": "In our tests on 74 crystals, none a known magnet or with a U, 83 quadrupole couplings lay typically 10% from the measured ones, but small ones can be far off, and in four salts with nearly degenerate d orbitals Fe's Mössbauer splittings were mostly 1.6 to 3 times too large."}, "notes": ["The gradients are for atoms at rest. Vzz is the tensor's principal value of largest size. A coupling is the size of eQVzz/h, for the isotope's tabulated quadrupole moment Q (Stone, IAEA, INDC(NDS)-0833, 2021). A site's number counts its element's sites in the structure's order.", "The gradients are those of the magnetic state, whose order, uneven filling of the orbitals or slight distortion can give a site a gradient or an asymmetry that the structure's symmetry forbids. Where it makes a site's atoms differ, the largest is given. An NQR line leaves out the hyperfine field of that order, which would split it."], "caution": "Some of these results are doubtful; see the notes after them.", "values": {"sites": {"V1": {"Vzz_1e21_V_per_m2": 0.81, "asymmetry": 0.33, "isotope": "51V", "quadrupole_coupling_size_MHz": 1.02, "highest_NQR_line_MHz": 0.215}, "V2": {"Vzz_1e21_V_per_m2": 2.29, "asymmetry": 0.0, "isotope": "51V", "quadrupole_coupling_size_MHz": 2.88, "highest_NQR_line_MHz": 0.618}, "V3": {"Vzz_1e21_V_per_m2": -3.96, "asymmetry": 0.99, "isotope": "51V", "quadrupole_coupling_size_MHz": 4.98, "highest_NQR_line_MHz": 0.953}, "V4": {"Vzz_1e21_V_per_m2": 3.96, "asymmetry": 0.92, "isotope": "51V", "quadrupole_coupling_size_MHz": 4.98, "highest_NQR_line_MHz": 0.971}, "Ga": {"Vzz_1e21_V_per_m2": 1.98, "asymmetry": 0.02, "Vzz_axis": "along c", "isotope": "69Ga", "quadrupole_coupling_size_MHz": 8.18, "highest_NQR_line_MHz": 4.09}, "Si": {"Vzz_1e21_V_per_m2": -0.72, "asymmetry": 0.28}}}, "structure": {"cell": {"a": 4.273, "b": 5.655, "c": 8.76}, "sites": [["V", "2a", 0, 0, 0], ["V", "2b", 0.5, 0, 0.2649], ["V", "4d", 0, 0.2422, 0.7405], ["V", "4e", 0.5, 0.2474, 0.5272], ["Ga", "2a", 0, 0, 0.478], ["Si", "2b", 0.5, 0, 0.7889]], "relaxed_in": "r²SCAN", "starting_structure": "a calculated one from the Alexandria database"}, "ground_state": {"method": "r²SCAN", "program": "dft", "energy_above_hull_meV_per_atom": 49, "magnetic_order": "antiferromagnetic"}, "notes_on_the_results": {"notes": ["By Löwdin's projections, Ga's p orbital along the axis of Vzz holds 0.93 electrons, and the two across it 1.00 each on average. These counts move charge from anions to cations, so they compare only between sites with like neighbours, and to about 0.03 electron. In our tests an imbalance of under 0.2 electron followed the gradient poorly.", "At V1, V2, V3, V4 and Si, a coarser mesh of k-points may change the gradient by up to a quarter, or by 0.04 × 10²¹ V/m² where it is small.", "Where the asymmetry is near 1, Vzz's sign and axis say little.", "The remaining notes are on the crystal's structure and ground state.", "Another structure of this formula, one from the Materials Project in space group Pm-3, lies 22 meV per atom below the crystal.", "DFT often gives a metal weak moments that the real one lacks, so this one's may not be real."]}, "run_times": {"this_property": ["r²SCAN single point with electric field gradients, 2 runs (8 atoms, spin-polarised): 3.5 min (1,872 k-points) and 5.4 min (3,840 k-points) on 16 vCPUs (AMD EPYC).", "r²SCAN single point (8 atoms, 768 k-points, spin-polarised): 1.8 min on 16 vCPUs (AMD EPYC).", "Together these used 2.8 vCPU-hours."]}}